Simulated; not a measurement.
{"formula": "C8H18N3OP", "space_group": "P-1", "property": "electric field gradients and quadrupole couplings", "method": {"name": "r²SCAN+rVV10", "program": "dft", "known_error": "In our tests on 74 crystals, 83 quadrupole couplings of various elements lay typically 10% from the measured ones, and within 25% four times in five, though small ones can be far off."}, "notes": ["The gradients are for atoms at rest. Vzz is the tensor's principal value of largest size. A coupling is the size of eQVzz/h, for the isotope's tabulated quadrupole moment Q (Stone, IAEA, INDC(NDS)-0833, 2021). A site's number counts its element's sites in the structure's order.", "Our tests had no ²H, and no ¹⁴N in a molecule. Where water or a CH₃, NH₃ or NH₄ group turns, a measured coupling is an average, and can be far smaller.", "The remaining notes are on the crystal's structure and ground state.", "In a crystal of molecules, the gap in r²SCAN+rVV10 was typically 35 to 45% narrower than by G₀W₀ in our tests."], "caution": "Some of these results are doubtful; see the notes after them.", "structure": {"cell": {"a": 5.212, "b": 9.413, "c": 11.147, "alpha": 95.77, "beta": 96.79, "gamma": 102.12}, "sites": [["C", "2i", 0.0406, 0.3108, 0.4649], ["C", "2i", 0.091, 0.4449, 0.8171], ["C", "2i", 0.1824, 0.2248, 0.3844], ["C", "2i", 0.2098, 0.3181, 0.8485], ["C", "2i", 0.2516, 0.3053, 0.9827], ["C", "2i", 0.2759, 0.098, 0.4292], ["C", "2i", 0.3323, 0.3112, 0.298], ["C", "2i", 0.3843, 0.2619, 0.7675], ["H", "2i", 0.0519, 0.4434, 0.7187], ["H", "2i", 0.0477, 0.7548, 0.4688], ["H", "2i", 0.0966, 0.5623, 0.1466], ["H", "2i", 0.0613, 0.2776, 0.0166], ["H", "2i", 0.1152, 0.6536, 0.5906], ["H", "2i", 0.179, 0.4088, 0.514], ["H", "2i", 0.1956, 0.349, 0.2333], ["H", "2i", 0.2223, 0.5498, 0.8568], ["H", "2i", 0.2198, 0.9593, 0.9665], ["H", "2i", 0.2457, 0.0705, 0.5195], ["H", "2i", 0.361, 0.4104, 0.033], ["H", "2i", 0.4101, 0.9624, 0.8531], ["H", "2i", 0.3614, 0.2221, 1.0036], ["H", "2i", 0.4438, 0.2466, 0.2469], ["H", "2i", 0.4472, 0.0702, 0.3937], ["H", "2i", 0.4305, 0.3147, 0.6879], ["H", "2i", 0.4704, 0.408, 0.3491], ["H", "2i", 0.4649, 0.7902, 0.192], ["P", "2i", 0.0038, 0.016, 0.7962], ["O", "2i", 0.234, 0.9867, 0.1407], ["N", "2i", 0.0315, 0.0745, 0.3424], ["N", "2i", 0.107, 0.185, 0.7611], ["N", "2i", 0.2214, 0.9462, 0.8744]], "relaxed_in": "r²SCAN+rVV10", "starting_structure": "a measured one from the Crystallography Open Database"}, "values": {"sites": {"C1": {"Vzz_1e21_V_per_m2": 0.59, "asymmetry": 0.95}, "C2": {"Vzz_1e21_V_per_m2": 0.57, "asymmetry": 0.3}, "C3": {"Vzz_1e21_V_per_m2": 2.77, "asymmetry": 0.17}, "C4": {"Vzz_1e21_V_per_m2": 2.68, "asymmetry": 0.2}, "C5": {"Vzz_1e21_V_per_m2": 0.71, "asymmetry": 0.4}, "C6": {"Vzz_1e21_V_per_m2": 3.09, "asymmetry": 0.3}, "C7": {"Vzz_1e21_V_per_m2": 0.73, "asymmetry": 0.56}, "C8": {"Vzz_1e21_V_per_m2": 2.94, "asymmetry": 0.28}, "H1": {"Vzz_1e21_V_per_m2": 2.83, "asymmetry": 0.03, "isotope": "2H", "quadrupole_coupling_size_MHz": 0.196, "highest_NQR_line_MHz": 0.148}, "H2": {"Vzz_1e21_V_per_m2": 2.74, "asymmetry": 0.04, "isotope": "2H", "quadrupole_coupling_size_MHz": 0.189, "highest_NQR_line_MHz": 0.144}, "H3": {"Vzz_1e21_V_per_m2": 2.79, "asymmetry": 0.03, "isotope": "2H", "quadrupole_coupling_size_MHz": 0.193, "highest_NQR_line_MHz": 0.146}, "H4": {"Vzz_1e21_V_per_m2": 2.75, "asymmetry": 0.03, "isotope": "2H", "quadrupole_coupling_size_MHz": 0.19, "highest_NQR_line_MHz": 0.144}, "H5": {"Vzz_1e21_V_per_m2": 2.81, "asymmetry": 0.03, "isotope": "2H", "quadrupole_coupling_size_MHz": 0.194, "highest_NQR_line_MHz": 0.147}, "H6": {"Vzz_1e21_V_per_m2": 2.82, "asymmetry": 0.03, "isotope": "2H", "quadrupole_coupling_size_MHz": 0.195, "highest_NQR_line_MHz": 0.147}, "H7": {"Vzz_1e21_V_per_m2": 2.81, "asymmetry": 0.03, "isotope": "2H", "quadrupole_coupling_size_MHz": 0.194, "highest_NQR_line_MHz": 0.147}, "H8": {"Vzz_1e21_V_per_m2": 2.78, "asymmetry": 0.03, "isotope": "2H", "quadrupole_coupling_size_MHz": 0.192, "highest_NQR_line_MHz": 0.145}, "H9": {"Vzz_1e21_V_per_m2": 3.15, "asymmetry": 0.16, "isotope": "2H", "quadrupole_coupling_size_MHz": 0.218, "highest_NQR_line_MHz": 0.172}, "H10": {"Vzz_1e21_V_per_m2": 2.74, "asymmetry": 0.06, "isotope": "2H", "quadrupole_coupling_size_MHz": 0.189, "highest_NQR_line_MHz": 0.145}, "H11": {"Vzz_1e21_V_per_m2": 2.81, "asymmetry": 0.03, "isotope": "2H", "quadrupole_coupling_size_MHz": 0.195, "highest_NQR_line_MHz": 0.147}, "H12": {"Vzz_1e21_V_per_m2": 3.1, "asymmetry": 0.15, "isotope": "2H", "quadrupole_coupling_size_MHz": 0.215, "highest_NQR_line_MHz": 0.169}, "H13": {"Vzz_1e21_V_per_m2": 2.79, "asymmetry": 0.03, "isotope": "2H", "quadrupole_coupling_size_MHz": 0.193, "highest_NQR_line_MHz": 0.146}, "H14": {"Vzz_1e21_V_per_m2": 2.78, "asymmetry": 0.04, "isotope": "2H", "quadrupole_coupling_size_MHz": 0.192, "highest_NQR_line_MHz": 0.146}, "H15": {"Vzz_1e21_V_per_m2": 2.77, "asymmetry": 0.07, "isotope": "2H", "quadrupole_coupling_size_MHz": 0.192, "highest_NQR_line_MHz": 0.147}, "H16": {"Vzz_1e21_V_per_m2": 2.84, "asymmetry": 0.05, "isotope": "2H", "quadrupole_coupling_size_MHz": 0.197, "highest_NQR_line_MHz": 0.15}, "H17": {"Vzz_1e21_V_per_m2": 2.82, "asymmetry": 0.03, "isotope": "2H", "quadrupole_coupling_size_MHz": 0.195, "highest_NQR_line_MHz": 0.148}, "H18": {"Vzz_1e21_V_per_m2": 2.68, "asymmetry": 0.07, "isotope": "2H", "quadrupole_coupling_size_MHz": 0.186, "highest_NQR_line_MHz": 0.142}, "P": {"Vzz_1e21_V_per_m2": -2.3, "asymmetry": 0.52}, "O": {"Vzz_1e21_V_per_m2": 7.93, "asymmetry": 0.31, "isotope": "17O", "quadrupole_coupling_size_MHz": 4.91, "highest_NQR_line_MHz": 1.45}, "N1": {"Vzz_1e21_V_per_m2": -8.09, "asymmetry": 0.7, "Vzz_axis": "at 75° to its shortest bond (to C)", "isotope": "14N", "quadrupole_coupling_size_MHz": 4.0, "highest_NQR_line_MHz": 3.7}, "N2": {"Vzz_1e21_V_per_m2": -8.34, "asymmetry": 0.66, "Vzz_axis": "at 75° to its shortest bond (to C)", "isotope": "14N", "quadrupole_coupling_size_MHz": 4.12, "highest_NQR_line_MHz": 3.77}, "N3": {"Vzz_1e21_V_per_m2": -7.33, "asymmetry": 0.12, "Vzz_axis": "at 74° to the line to its nearest atom, an H", "isotope": "14N", "quadrupole_coupling_size_MHz": 3.62, "highest_NQR_line_MHz": 2.83}}}, "ground_state": {"method": "r²SCAN+rVV10", "program": "dft", "energy_above_hull_meV_per_atom": 145, "magnetic_order": "none"}, "notes_on_the_results": {"notes": ["By Löwdin's projections, N1's p orbital along the axis of Vzz holds 1.66 electrons, and the two across it 1.23 each on average; N2's p orbital along the axis of Vzz holds 1.67 electrons, and the two across it 1.22 each on average; N3's p orbital along the axis of Vzz holds 1.78 electrons, and the two across it 1.35 each on average. These counts move charge from anions to cations, so they compare only between sites with like neighbours, and to about 0.03 electron. In our tests such counts followed large changes of a gradient, but not always those of about 10%.", "Where the asymmetry is near 1, Vzz's sign and axis say little.", "The remaining notes are on the crystal's structure and ground state.", "Its volume ends 8% smaller than in the measured structure from which it began. The calculation leaves out thermal and zero-point expansion."]}, "run_times": {"this_property": ["r²SCAN+rVV10 single point with electric field gradients (62 atoms, 84 k-points): 23 s on 16 vCPUs (AMD EPYC).", "r²SCAN+rVV10 single point (62 atoms, 84 k-points): 30 s on 16 vCPUs (AMD EPYC).", "Together these used 14 vCPU-minutes."]}}